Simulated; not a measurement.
{"formula": "LiPd2Ge", "space_group": "Fm-3m", "property": "the elastic constants, and the bulk, shear and Young's moduli, in a hybrid", "method": {"name": "small strains in a hybrid, starting from the crystal as relaxed in r²SCAN0", "program": "dft", "run_in": "r²SCAN0", "as_run": ["The DFT code strained the relaxed crystal in r²SCAN0. Its stresses are corrected for a coarse k-mesh by runs of r²SCAN. r²SCAN has next to no gap there, so a second coarse mesh checks that correction. With unscreened exchange a metal's shear constants may be further off."], "in_general": "The crystal is strained slightly along each independent direction, in the hybrid that relaxed it and its own magnetic order. Each cell's atoms are relaxed on a coarse k-mesh, and r²SCAN's change of stress on a fine one corrects for that, except in a magnetic or correlated insulator, or where a strain nearly closes r²SCAN's gap. The moduli are Hill's means at 0 K. The DFT code relaxes the crystal and each strained cell's atoms, and gives the stresses. Our own scripts combine them and fit the constants.", "caveats": ["Those differ slightly, which adds to the error of any difference between the runs, and can by itself fail a check."]}, "notes": ["The DFT code strained the relaxed crystal in r²SCAN0. Its stresses are corrected for a coarse k-mesh by runs of r²SCAN. r²SCAN has next to no gap there, so a second coarse mesh checks that correction. With unscreened exchange a metal's shear constants may be further off."], "structure": {"cell": {"a": 5.988}, "sites": [["Li", "4a", 0, 0, 0], ["Pd", "8c", 0.25, 0.25, 0.25], ["Ge", "4b", 0.5, 0.5, 0.5]], "relaxed_in": "r²SCAN0", "starting_structure": "a calculated one from the Materials Project"}, "values": {"bulk_modulus_in_GPa": 142, "shear_modulus_in_GPa": 61, "Young's_modulus_in_GPa": 160}, "notes_on_the_results": {"notes": ["Elastic constants in GPa (atoms relaxed under strains of about 2%): C₁₁ = 193, C₁₂ = 117, C₄₄ = 83.5.", "A polycrystal, by Hill's mean: bulk modulus 142 GPa, shear modulus 61.1 GPa, Young's modulus 160 GPa, Poisson's ratio 0.31.", "With 729 k-points on the coarse mesh in place of 432, the bulk and shear moduli are 142 and 46.2 GPa, and single strains' stiffnesses move by up to 47%.", "Held at r²SCAN0's lattice and not its own, and with its atoms relaxed, r²SCAN gives a bulk modulus of 148 GPa and a shear modulus of 36.0 GPa."], "on_the_method": {"caveats": ["With 729 k-points on the coarse mesh in place of 432, the bulk and shear moduli are 142 and 46.2 GPa, and single strains' stiffnesses move by up to 47%."]}}, "run_times": {"this_calculation": ["r²SCAN relaxation in a fixed cell for the elastic constants, 3 runs (4 atoms, 18×18×18 k-mesh): from 8 s (1 step) to 31 s (3 steps) on 16 vCPUs (AMD EPYC), summing to 60 s.", "r²SCAN0 relaxation in a fixed cell for the elastic constants, 2 runs (4 atoms, 432 k-points): 2.3 min (3 steps) and 2.5 min (4 steps) on 16 vCPUs.", "r²SCAN single point for the elastic constants, 4 runs (4 atoms): from 4 s (432 k-points) to 4 s (9×9×9 k-mesh) on 4 vCPUs (AMD EPYC), summing to 16 s.", "r²SCAN single point for the elastic constants (4 atoms, 18×18×18 k-mesh): 15 s on 16 vCPUs (Intel Xeon).", "r²SCAN single point for the elastic constants (4 atoms, 18×18×18 k-mesh): 18 s on 4 vCPUs (AMD EPYC).", "r²SCAN0 single point for the elastic constants, 2 runs (4 atoms, 9×9×9 k-mesh): 46 to 47 s each on 16 vCPUs (AMD EPYC).", "Together these used 2.1 vCPU-hours."]}}